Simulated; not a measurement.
{"material": "AlN with Sc on 8.33% of the cation sites, as a (0001) film at +1% biaxial strain", "series": ["AlN with 4 Sc on cation sites, in a cell of 48 formula units, as a film: the strain changes", "AlN with 4 X on cation sites, in a cell of 48 formula units, as a film at +1% strain: the element X changes", "AlN with n Sc on cation sites, in a cell of 48 formula units, as a film at +1% strain: the number n changes"], "method": "Plane-wave PAW DFT in our DFT code, with static nuclei, in a neutral periodic cell of 48 formula units, Al44Sc4N48. Structures were searched with the learned potential PET-MAD, which also proposed the steps, and relaxed on r²SCAN+rVV10's forces at the k-point (¼, ¼, ¼). Values in r²SCAN, PBEsol and LDA are each relaxed again in that functional, on its own lattice, and HSE06's are single points on the r²SCAN+rVV10 structures. Energies, gaps and charges are taken on four k-points that include Γ, after a search for lower electronic states, which also tries spin in the main method, and in the others if the gap is narrow. A gap is between the last filled and the first empty level there, a defect's included. The smooth cutoff is centred at 570 eV, or 510 eV in HSE06. The film is a bulk cell with no surfaces, whose plane is held at this strain from the same composition's stress-free wurtzite phase (positive is tensile). Its height is free. The cations are in one fixed quasi-random arrangement. Coordinations are Hoppe's effective ones, with their weighted bond lengths. The layered structure is the wurtzite's own cell, relaxed with each column's mean buckling held at zero, so it needn't be a minimum. Two cells' levels are lined up by the mean electrostatic potential at their N atoms. There is no vibrational, surface or interface energy.", "known_errors": ["The checks against measurements give mean differences, for r²SCAN+rVV10 unless another method is named. Our marks were set beforehand. A value's is in brackets, and changes between compositions or stresses have to be within 50% of their size, with 80% going the right way.", "The lattice constant a, against AlScN and GaScN films: 0.8% off on 13 values (mark 1%); the changes are 31% off; 9 of 9 go the right way. This met our marks.", "The ratio c/a, against AlScN, AlBN, GaScN and ZnMgO films: 0.9% off on 20 values (mark 1.5%); the changes are 33% off; 12 of 12 go the right way. This met our marks.", "The HSE06 gap, against AlScN, AlBN, AlYN and ZnMgO films: 12% off on 13 values (mark 10%); the changes are 39% off; 7 of 8 go the right way. This missed our marks.", "The dopant's share past which rock salt is lower than wurtzite, against where it first appears in films: 33% off on 4 values (mark 25%). This missed our marks. It's 49% against 35 to 40% in AlScN, 37% against 58% in ZnMgO, and 19% against 30% in AlCrN.", "Other dopants weren't checked, nor the effects of vacancies or strain.", "VASP's r²SCAN+rVV10 differs by 1% on 7 energies (of 339 meV per formula unit on average).", "In undoped crystals, on 33 energies (of 350 meV per formula unit on average), the differences from the RPA are 3% for r²SCAN+rVV10, 5% for r²SCAN, 9% for PBEsol, 6% for LDA and 4% for HSE06.", "A doped cell's stress-free phases are searched twice, the second time harder. So a lower form may remain.", "Another quasi-random arrangement of the dopants changed 36 energies between phases by 5% on average, and 27 meV per formula unit at most."], "energy_over_the_wurtzite_phase_meV_per_formula_unit": {"layered hexagonal (held flat)": {"r²SCAN+rVV10": 304.0, "r²SCAN": 311.4, "PBEsol": 266.1, "LDA": 267.4, "HSE06": 301.8, "methods_agree_on_the_sign": "yes"}}, "lowest_of_these": {"r²SCAN+rVV10": "wurtzite", "r²SCAN": "wurtzite", "PBEsol": "wurtzite", "LDA": "wurtzite", "HSE06": "wurtzite"}, "changes": {"from": "AlN with Sc on 8.33% of the cation sites, as a (0001) film at 0% biaxial strain", "the layered hexagonal (held flat) phase's energy over the wurtzite phase's, in meV per formula unit": {"r²SCAN+rVV10": -75.1, "r²SCAN": -73.9, "PBEsol": -72.7, "LDA": -75.8, "HSE06": -74.0, "methods_agree_on_the_sign": "yes"}, "the wurtzite phase's gap, in eV": {"r²SCAN+rVV10": -0.17, "r²SCAN": -0.17, "PBEsol": -0.2, "LDA": -0.17, "HSE06": -0.21, "methods_agree_on_the_sign": "yes"}, "the wurtzite phase's last filled and first empty levels, in eV": {"HSE06": [0.14, -0.07]}}, "phases": {"wurtzite": {"search": "PET-MAD relaxed 17 starts, of which 17 kept this phase, and r²SCAN+rVV10 refined 1.", "r²SCAN+rVV10": {"a_A": 3.173, "c_A": 4.95, "c_over_a": 1.56, "mean_u": 0.3876, "least_and_most_buckling_of_a_column_A": [0.45, 0.59], "volume_per_cation_site_A3": 21.58, "by_element": {"Al": {"coordination": 4.0, "bond_A": 1.903, "bader_charge_e": 2.5}, "Sc": {"coordination": 4.0, "bond_A": 2.066, "bader_charge_e": 1.89}, "N": {"coordination": 3.9, "bond_A": 1.911, "bader_charge_e": -2.45}}, "mean_stress_in_the_plane_GPa": 4.1}, "r²SCAN": {"a_A": 3.177, "c_A": 4.959}, "PBEsol": {"a_A": 3.182, "c_A": 4.953}, "LDA": {"a_A": 3.157, "c_A": 4.911}, "gap_eV": {"r²SCAN+rVV10": 4.5, "r²SCAN": 4.52, "PBEsol": 3.81, "LDA": 3.94, "HSE06": 5.27}}, "layered hexagonal (held flat)": {"r²SCAN+rVV10": {"a_A": 3.173, "c_A": 4.366, "c_over_a": 1.376, "mean_u": 0.5, "least_and_most_buckling_of_a_column_A": [0.0, 0.0], "volume_per_cation_site_A3": 19.04, "by_element": {"Al": {"coordination": 3.8, "bond_A": 1.857, "bader_charge_e": 2.53}, "Sc": {"coordination": 4.5, "bond_A": 2.031, "bader_charge_e": 1.85}, "N": {"coordination": 3.8, "bond_A": 1.867, "bader_charge_e": -2.47}}, "mean_stress_in_the_plane_GPa": -26.0}, "r²SCAN": {"a_A": 3.177, "c_A": 4.379}, "PBEsol": {"a_A": 3.182, "c_A": 4.365}, "LDA": {"a_A": 3.157, "c_A": 4.316}, "gap_eV": {"r²SCAN+rVV10": 3.0, "r²SCAN": 3.02, "PBEsol": 2.53, "LDA": 2.5, "HSE06": 3.87}, "last_filled_and_first_empty_levels'_shifts_from_the_wurtzite_phase_eV": {"HSE06": [1.38, -0.02]}}}, "r²SCAN+rVV10_structure_of_the_wurtzite_phase": {"cell_A": [[9.519, 0.0, 0.0], [0.0, 10.992, 0.0], [0.0, 0.0, 9.899]], "fractional_positions": {"Al": "0.9994 0.0015 0.0003; 0.1656 0.2501 0.9995; 0.0008 0.1665 0.2510; 0.1603 0.4150 0.2481; 0.9958 0.9997 0.5014; 0.1621 0.2512 0.5012; 0.9998 0.1670 0.7503; 0.1636 0.4178 0.7528; 0.9990 0.5005 0.0002; 0.1651 0.7497 0.0003; 0.0022 0.6669 0.2511; 0.1612 0.9156 0.2476; 0.9954 0.4987 0.5016; 0.1614 0.7524 0.5014; 0.0002 0.6662 0.7501; 0.1643 0.9168 0.7539; 0.3326 0.0001 0.0030; 0.5004 0.2479 0.0027; 0.3310 0.1706 0.2485; 0.5044 0.4105 0.2510; 0.5044 0.2458 0.4986; 0.3318 0.1630 0.7527; 0.3324 0.5007 0.0061; 0.4968 0.7521 0.9970; 0.3302 0.6742 0.2491; 0.5019 0.9185 0.2481; 0.5042 0.7522 0.5039; 0.3294 0.6697 0.7515; 0.5005 0.9174 0.7528; 0.6680 0.0001 0.0001; 0.8341 0.2491 0.0007; 0.6687 0.1646 0.2501; 0.8354 0.4122 0.2508; 0.6719 0.9984 0.5010; 0.8335 0.2489 0.5002; 0.6685 0.1623 0.7507; 0.8372 0.4159 0.7515; 0.6683 0.4962 0.0004; 0.8380 0.7526 0.9988; 0.8368 0.9196 0.2506; 0.6749 0.5001 0.5021; 0.8345 0.7506 0.5028; 0.6704 0.6692 0.7529; 0.8350 0.9172 0.7512", "Sc": "0.3322 0.9996 0.4908; 0.4995 0.4152 0.7437; 0.3298 0.5025 0.4843; 0.6671 0.6673 0.2415", "N": "0.0000 0.0032 0.1914; 0.1647 0.2505 0.1906; 0.9989 0.1647 0.4441; 0.1486 0.4108 0.4376; 0.0000 0.0011 0.6942; 0.1669 0.2506 0.6949; 0.0000 0.1670 0.9421; 0.1665 0.4173 0.9465; 0.9975 0.5011 0.1916; 0.1644 0.7499 0.1911; 0.9987 0.6643 0.4445; 0.1496 0.9121 0.4378; 0.9998 0.4997 0.6942; 0.1640 0.7526 0.6942; 0.0005 0.6659 0.9416; 0.1657 0.9167 0.9467; 0.3312 0.0017 0.2000; 0.5007 0.2459 0.1941; 0.3314 0.1818 0.4386; 0.5164 0.4105 0.4463; 0.3312 0.9971 0.7017; 0.5002 0.2336 0.6895; 0.3327 0.1665 0.9458; 0.4980 0.4158 0.9540; 0.3335 0.5008 0.2053; 0.4872 0.7580 0.1859; 0.3330 0.6860 0.4399; 0.5161 0.9122 0.4389; 0.3196 0.5074 0.6938; 0.5003 0.7502 0.6979; 0.3316 0.6663 0.9444; 0.5002 0.9188 0.9446; 0.6689 0.9996 0.1915; 0.8352 0.2473 0.1932; 0.6699 0.1631 0.4422; 0.8343 0.4143 0.4428; 0.6687 0.9971 0.6939; 0.8328 0.2495 0.6932; 0.6673 0.1665 0.9434; 0.8348 0.4149 0.9430; 0.6691 0.4858 0.1903; 0.8479 0.7579 0.1892; 0.6684 0.6659 0.4520; 0.8342 0.9156 0.4434; 0.6811 0.5065 0.6936; 0.8358 0.7522 0.6957; 0.6677 0.6668 0.9499; 0.8342 0.9181 0.9424"}}, "run_times": ["one phase's search with PET-MAD, and its r²SCAN+rVV10 relaxations in our DFT code (96 atoms): 147 s on 4 vCPUs (AMD EPYC).", "one phase's search with PET-MAD, and its r²SCAN+rVV10 relaxations in our DFT code (96 atoms): 113 s on 8 vCPUs (AMD EPYC).", "one phase's r²SCAN+rVV10 relaxations in our DFT code as a clamped film, with starts and steps from PET-MAD (96 atoms): 126 s on 4 vCPUs (AMD EPYC).", "one route's r²SCAN+rVV10 relaxations and elastic bands in our DFT code, with starts and steps from PET-MAD (96 atoms): 537 s on 8 vCPUs (AMD EPYC).", "r²SCAN+rVV10 single points in our DFT code, with a search for lower electronic states and Bader charges (96 atoms): 183 s on 16 vCPUs (AMD EPYC).", "the phases, bands and saddle relaxed again in r²SCAN, in our DFT code, with steps from PET-MAD (96 atoms): 478 s on 8 vCPUs (AMD EPYC).", "r²SCAN single points in our DFT code, with a search for lower electronic states (96 atoms): 92 s on 16 vCPUs (AMD EPYC).", "the phases, bands and saddle relaxed again in PBEsol, in our DFT code, with steps from PET-MAD (96 atoms): 287 s on 8 vCPUs (AMD EPYC).", "PBEsol single points in our DFT code, with a search for lower electronic states (96 atoms): 25 s on 16 vCPUs (AMD EPYC).", "the phases, bands and saddle relaxed again in LDA, in our DFT code, with steps from PET-MAD (96 atoms): 299 s on 8 vCPUs (AMD EPYC).", "LDA single points in our DFT code, with a search for lower electronic states (96 atoms): 22 s on 16 vCPUs (AMD EPYC).", "HSE06 single points in our DFT code, with a search for lower electronic states (96 atoms): 32 s on one H200."]}